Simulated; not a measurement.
{"formula": "AlN", "space_group": "P6_3mc", "property": "the electronic and static permittivities, Born charges and optical vibrations at Γ", "method": {"name": "the dielectric response, starting from the crystal as relaxed in B3LYP", "program": "our DFT code", "run_in": "B3LYP", "as_run": ["Our DFT code calculated the response to a field and the vibrations at Γ by perturbation theory in B3LYP, for the relaxed crystal."], "by_quantity": ["birefringence: B3LYP, of the electrons alone, at long wavelengths; in size", "refractive index: B3LYP, of the electrons alone, at long wavelengths"], "in_general": "Perturbation theory gives the electronic permittivity and, except in most magnets, the Born charges. Where it can't take the ground state's functional, another stands in. Harmonic vibrations give the ions' part. Against measurements, r²SCAN's electronic permittivity was typically 5% off (HSE06's 2%), at worst 31% high or 66% low, and the top frequency 3%. Across 120 crystals, r²SCAN's static permittivity was typically 4% off below 20, and 21% above. Our DFT code gives the electrons' response and force constants. A repeat uses VASP. Our own scripts take slopes where runs give only forces or Berry phases, impose symmetry and sum rules, find the modes, and apply Gonze and Lee's formulas."}, "notes": ["Our DFT code calculated the response to a field and the vibrations at Γ by perturbation theory in B3LYP, for the relaxed crystal."], "values": {"electronic_permittivity": 4.05, "static_permittivity": 8.2, "refractive_index": 2.013, "birefringence": 0.039, "lowest_optical_vibration_at_Γ_in_cm⁻¹": 254, "highest_vibration_at_Γ_without_the_longitudinal_shift_in_cm⁻¹": 744, "highest_vibration_at_Γ_with_the_longitudinal_shift_in_cm⁻¹": 922}, "structure": {"cell": {"a": 3.116, "c": 5.001}, "sites": [["Al", "2b", "1/3", "2/3", 0], ["N", "2b", "1/3", "2/3", 0.3812]], "relaxed_in": "B3LYP", "starting_structure": "a measured one from the Crystallography Open Database"}, "notes_on_the_results": {"notes": ["Electronic permittivity ε∞, with the ions held: 4.00 in the plane of a and b and 4.16 along c, with a mean of 4.05. Well below the gap and above the vibrations, the mean gives a refractive index of 2.013, and the birefringence is 0.039, with the higher index for a field along c.", "Born charges in e, as means over directions: Al +2.59, N −2.59. For a shift and a field along c they are +2.69 and −2.69.", "Static permittivity, with the ions free and the cell held: 7.73 in the plane of a and b and 9.09 along c, with a mean of 8.19. Of the 4.14 that the ions add to the mean, 2.49 comes from the vibration at 663 cm⁻¹ (kinetic energy 66% N and 34% Al) and 1.65 from that at 609 cm⁻¹ (66% N and 34% Al). The polar vibrations' mean frequency, weighted by what each adds and taken over inverse squares, is 640 cm⁻¹.", "Optical vibrations at Γ, without the longitudinal shift, in cm⁻¹: 254 (×2), 557, 609*, 647 (×2), 663* (×2), 744. Those marked * are infrared-active. The lowest one's kinetic energy is 72% Al and 28% N, and the highest one's 99% N. With the field that a long polar wave brings, the highest frequency in any direction is 922 cm⁻¹, and that vibration's kinetic energy is 66% N and 34% Al."]}, "run_times": {"this_calculation": ["Our DFT code, B3LYP DFPT Γ-point phonons with their ground state (4 atoms, 320 k-points): 39 s on 16 vCPUs (Intel Xeon).", "Our DFT code, B3LYP single point (4 atoms, 75 k-points): 2 s on 16 vCPUs (Intel Xeon).", "Our DFT code, B3LYP DFPT permittivity and Born charges with their ground state, 2 runs (4 atoms): 35 s (75 k-points) and 80 s (320 k-points) on 16 vCPUs (Intel Xeon).", "Together these used 42 vCPU-minutes."]}}